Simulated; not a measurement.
{"formula": "Na2YCuF8", "space_group": "P-1", "property": "refractive index and optical absorption", "method": {"name": "r²SCAN by independent particles, moved to HSE06's gap, without excitons, local fields, phonons or spin–orbit coupling", "program": "dft"}, "notes": ["The onsets share the error of HSE06's gap. In our one test on a compound with trivalent Cu, Ag or Au, the mixed-valent AgO, HSE06's gap was a few tenths of an eV narrower than the measured one, though it often overstates other metals' gaps between d levels.", "The remaining notes are on the crystal's structure and ground state.", "In our tests on oxides and fluorides of Cu or Ag that is beyond divalent, the gap in r²SCAN was typically 45 to 65% narrower than HSE06's, which may itself be too wide."], "caution": "Some of these results are doubtful; see the notes after them.", "values": {"refractive_index_at_long_wavelengths": 1.51, "electronic_permittivity": 2.28, "refractive_index_at_589_nm": 1.54, "refractive_index_at_589_nm_by_polarisation": {"at 49° from b": 1.39, "at 40° from a": 1.58, "at 46° from c": 1.63}, "birefringence_at_long_wavelengths": 0.204, "birefringence_at_589_nm": 0.238, "abbe_number": 23, "onset_of_direct_absorption_at_1_per_μm_eV": 3.83, "onset_above_band_gap_eV": 0.17, "onset_of_direct_absorption_at_10_per_μm_eV": 4.09, "direct_absorption_at_589_nm_per_μm": 0, "efficiency_of_an_ideal_solar_cell_0.5_μm_thick_by_direct_absorption_percent": 0.3}, "structure": {"cell": {"a": 3.562, "b": 4.934, "c": 9.408, "alpha": 93.9, "beta": 90.05, "gamma": 92.09}, "sites": [["Na", "2i", 0.498, 0.4761, 0.7265], ["Y", "1a", 0, 0, 0], ["Cu", "1b", 0, 0, 0.5], ["F", "2i", 0.0083, 0.6766, 0.837], ["F", "2i", 0.025, 0.82, 0.3338], ["F", "2i", 0.3598, 0.2327, 0.4533], ["F", "2i", 0.4932, 0.8133, 0.0936]], "relaxed_in": "r²SCAN", "starting_structure": "a calculated one from the Alexandria database"}, "ground_state": {"method": "r²SCAN", "program": "dft", "energy_above_hull_meV_per_atom": 91, "magnetic_order": "none"}, "notes_on_the_results": {"notes": ["The shift to HSE06's gap, of 1.86 eV, is probably set by d or f levels. It would then be false for the other transitions, and this spectrum far from the real one.", "Every transition is moved up by 1.86 eV, which makes the least direct gap 3.67 eV, as in HSE06. That is also its band gap, to within 0.02 eV.", "The transition across r²SCAN's least direct gap, at Γ, is forbidden or nearly so: its Kane energy 2|p|²/m is under 0.01 eV. The first transition at that point whose mean Kane energy is 1 eV or more lies 2.93 eV higher.", "Some polarisation reaches 1 per μm at 3.73 eV, and at 3.95 eV all of them do, a spread of 0.22 eV. The first polarisation lies nearly perpendicular to the bc plane and the last at 37° from c, 85° apart.", "Up to 11 eV, the mean ε₂, smoothed by 0.1 eV, has peaks of 1.0 at 4.2 eV, 1.3 at 5.1 eV and 4.5 at 6.9 eV.", "The shift exceeds the gap that it corrects, so the strength of the absorption near the edge is uncertain.", "If this gap lies between the filled and the empty d levels of Cu, HSE06 may overstate it, since in pyrite it sets such levels over 1 eV farther apart than GW does (Zhang and Jiang, 2021, Front. Chem. 9, 747972). The onsets would then be too high, and the index too low.", "In hindsight, the test on AgO probably shows no error of HSE06's."], "on_the_method": {"known_error": "In our test on pyrite, in which so large a shift was set by d levels, this method put the edge of absorption over 1 eV too high."}}, "run_times": {"this_property": ["HSE06 single point with band energies (12 atoms, 64 k-points, bands at 1 k-point): 33 s on 16 vCPUs (Intel Xeon).", "r²SCAN single point with independent-particle optics (12 atoms, 120 k-points, 94 bands, k·p interpolation between the k-points): 81 s on 4 vCPUs (Intel Xeon).", "r²SCAN single point with independent-particle optics (12 atoms, 120 k-points, 1 k-point for the optics, 23 empty bands): 44 s on 4 vCPUs (Intel Xeon).", "Together these used 17 vCPU-minutes."]}}